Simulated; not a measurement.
{"formula": "KCl", "space_group": "Fm-3m", "property": "relaxed structure and ground state", "method": {"name": "r²SCAN+D4", "program": "dft", "in_general": "The crystal is relaxed with density functional theory in a plane-wave PAW code, using r²SCAN+D4, with spin. That is r²SCAN, a meta-GGA functional, with the D4 correction for dispersion forces. DFT starts from a learned potential's guess (PET-MAD or PET-OMat) where that lies near the starting structure, and from the starting structure too where the guess goes far. A few collinear magnetic orders are tried wherever a moment survives, and the relaxation keeps the starting symmetry unless such an order lowers it. All this is at 0 K, for perfectly ordered crystals, without zero-point energy, spin–orbit coupling or a Hubbard U. D4 adds an attraction between pairs of atoms, whose strength goes by their elements, their numbers of neighbours and their estimated charges, and a term for triples. For many elements the pairs' strength can change abruptly with the number of neighbours, which put steps of up to 40 meV per atom in the energies of their measured crystals as we scaled the cells. Such steps turned up with Be, Na, Mg, K, Ca, Cr, Mn, Fe, Co, Ni, Rb, Sr, Tc, Ru, Pd, In, Sn, Cs, Ba, Eu, Re, Os, Tl and Pb, though seldom with some of them. Smaller ones, of up to about 7 meV per atom, also turned up with some of the other elements, most often Mo and W."}, "notes": ["The dispersion term of r²SCAN+D4 can change abruptly with an atom's number of neighbours. As we scaled measured crystals' cells, this put steps of up to 12 meV per atom in the energies of some with K. We didn't check this crystal or its elements' references for such a step. One could make its cell and energy wrong."], "structure": {"cell": {"a": 6.269}, "sites": [["K", "4a", 0, 0, 0], ["Cl", "4b", 0.5, 0.5, 0.5]], "relaxed_in": "r²SCAN+D4", "starting_structure": "a measured one from the Crystallography Open Database", "before_relaxation": {"space_group": "Fm-3m", "cell": {"a": 6.288}, "sites": [["K", "4a", 0, 0, 0], ["Cl", "4b", 0.5, 0.5, 0.5]]}}, "values": {"volume_Å3_per_atom": 30.8, "density_g_per_cm3": 2.01, "formation_energy_eV_per_atom": -2.269, "band_gap_eV": 5.87, "least_direct_gap_eV": 5.87, "magnetic_order": "none"}, "measured": ["Measured at 298 K: a = 6.288 Å (Walker et al., American Mineralogist 89, 204, 2004; COD 9003112). The relaxed volume is 0.9% smaller."], "notes_on_the_results": {"notes": ["Relaxed KCl: space group Fm-3m, 2 atoms in the primitive cell, 30.80 Å³ per atom, 2.01 g/cm³", "Neighbours: K has 6 Cl at 3.13 Å [KCl₆ octahedron]. Cl has 6 K at 3.13 Å.", "Formation energy: −2.269 eV per atom, from bcc K (space group Im-3m) and Cl₂ molecules.", "Magnetism: no moments survive from a start with parallel spins.", "Band gap (r²SCAN+D4): 5.87 eV, direct, at Γ."]}, "run_times": {"this_calculation": ["r²SCAN+D4 single point, 2 runs (2 atoms): 4 s (9×9×9 k-mesh) and 6 s (5×5×5 k-mesh, spin-polarised) on 4 vCPUs (Intel Xeon).", "r²SCAN+D4 relaxation (2 atoms, 5×5×5 k-mesh, 4 steps): 3 s on 4 vCPUs (Intel Xeon).", "r²SCAN+D4 single point with band energies, 2 runs (2 atoms, 5×5×5 k-mesh): 3 s (bands at 45 k-points) and 3 s (bands at 2 k-points) on 4 vCPUs (Intel Xeon).", "Together these used 76 vCPU-seconds."]}}